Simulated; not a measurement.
{"formula": "RhAu2Zn", "space_group": "P4/mmm", "property": "Bader charges", "method": {"name": "r²SCAN, with Bader's analysis of the density", "program": "our DFT code", "known_error": "In our tests on over 100 crystals, our DFT code's and VASP's mean charges of an element differed by 0.01 e in the median, and by about 0.3 e at most, in perchlorates, where our DFT code's match a calculation with all the electrons."}, "notes": ["A Bader charge is not an oxidation state: in a salt it's usually smaller, and in an alloy it also counts how the atoms share the space.", "Our own script averages the atoms' charges, and gives any maximum of the density on a bond between two like atoms of a non-metal or metalloid to those atoms.", "Electrons between the atoms, as in an electride, count as an atom's unless the density has a maximum there.", "The values leave out spin–orbit coupling."], "structure": {"cell": {"a": 3.914, "c": 4.058}, "sites": [["Rh", "1a", 0, 0, 0], ["Au", "2e", 0, 0.5, 0.5], ["Zn", "1c", 0.5, 0.5, 0]], "relaxed_in": "r²SCAN", "starting_structure": "a calculated one from the Alexandria database"}, "values": {"mean_charges_e": {"Rh": -0.08, "Au": -0.29, "Zn": 0.66}, "mean_basin_volumes_Å3": {"Rh": 15.9, "Au": 17.6, "Zn": 11.1}}, "ground_state": {"method": "r²SCAN", "program": "our DFT code", "energy_above_hull_meV_per_atom": 74, "magnetic_order": "none"}, "run_times": {"this_property": ["Our DFT code, r²SCAN single point with Bader charges (4 atoms, 3,168 k-points): 21 s on 4 vCPUs (Intel Xeon)."]}}